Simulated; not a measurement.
{"formula": "V9O21(PO4)", "space_group": "I-4", "property": "spin–orbit splittings at the band edges", "method": {"name": "r²SCAN with spin–orbit coupling", "program": "dft", "known_error": "In our tests on 11 semiconductors with no atom heavier than tellurium, r²SCAN's split-off energies were typically 5% under the measured ones (in Carrier and Wei, arXiv:cond-mat/0403409), while its gaps are usually too narrow, and its spin splittings have had only one test against measurement (Sakano et al., arXiv:1205.3005)."}, "notes": ["The bands, and so the gap, were made self-consistent with spin–orbit coupling, with no atom moved.", "Coordinates of k are in the reciprocal axes of the conventional cell."], "values": {"r²SCAN_gap_without_the_coupling_eV": 1.05, "r²SCAN_gap_with_the_coupling_eV": 1.04, "valence_top_at": "zone-boundary point k = (0.5, 0.5, 0.5)", "conduction_bottom_at": "zone-boundary point k = (0.5, 0.5, 0)", "valence_spin_splitting_meV": 1, "conduction_spin_splitting_meV": 0, "conduction_spin_splitting_coefficient_α_eV_Å": "under 0.05"}, "structure": {"cell": {"a": 14.941, "c": 3.56}, "sites": [["V", "2a", 0, 0, 0], ["V", "8g", 0.1138, 0.2119, 0.9853], ["V", "8g", 0.1138, 0.6663, 0.9817], ["P", "2c", 0, 0.5, 0.25], ["O", "2b", 0, 0, 0.5], ["O", "8g", 0.0192, 0.7156, 0.9837], ["O", "8g", 0.0476, 0.427, 0.478], ["O", "8g", 0.0536, 0.1149, 0.993], ["O", "8g", 0.1071, 0.2473, 0.4876], ["O", "8g", 0.1474, 0.6567, 0.5102], ["O", "8g", 0.1766, 0.782, 0.0184]], "relaxed_in": "r²SCAN", "starting_structure": "a calculated one from the Materials Project"}, "ground_state": {"method": "r²SCAN", "program": "dft", "energy_above_hull_meV_per_atom": 57, "magnetic_order": "none"}, "notes_on_the_results": {"notes": ["Without the coupling, neither edge is a threefold level that lies clear of the other bands, so no split-off energy is given.", "Spins at the valence edge: the band's two branches lie 1.5 meV apart. The edge is a valley away from the k-points at which time reversal makes them meet, so it has no linear coefficient.", "Spins at the conduction edge: the band's two branches lie within 1 meV of each other. Near the zone-boundary point k = (0.5, 0.5, 0) they have no splitting that is linear in k, or one with a coefficient under 0.05 eV Å.", "The remaining notes are on the crystal's structure and ground state.", "At its size, the gap in r²SCAN is typically 20 to 40% too narrow, by our tests, and can be under half the real one."]}, "run_times": {"this_property": ["r²SCAN+SOC single point with band energies (35 atoms, 40 k-points, with a search for the band edges over many further k-points): 1.8 min on 16 vCPUs (AMD EPYC)."]}}